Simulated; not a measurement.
{"formula": "NaTlZnF6", "space_group": "P-31c", "property": "relaxed structure and formation energy", "method": {"name": "r²SCAN", "program": "our DFT code", "known_error": "On oxides and halides in our tests, it missed measured formation enthalpies by 0.07 eV per atom and volumes by 1% on average. Its competing phases and elements may have used any of our builds. Put on one zero, their energies agreed within 0.13 meV per atom in nine of ten, but about one magnetic run in fifty ended in another state."}, "notes": ["A learned potential took the relaxation's first steps, and DFT finished it. No distortion of lower symmetry was looked for, except any that an order of spins or orbitals brings, so the crystal may be unstable against one.", "The values with spin–orbit coupling rest on a further run, with no atom moved. All the others leave it out. In our tests on six compounds, our DFT code and VASP differed by 0.01 eV per atom on average in the coupling's effect on the formation energy.", "The hull is built from a list of measured and predicted phases of these elements, in the same method. Most of those were relaxed by a learned potential and then loosely by DFT, which in a few left the potential's cell as it was.", "Without spin–orbit coupling, which lowers free atoms of Tl, Pb, Bi and Po, the cohesive energy is too high.", "The formation energy is relative to bcc Na, hcp Tl, hcp Zn and F₂ molecules.", "Our list of phases has no other structure of this formula, so none was compared.", "The gap of a halide in r²SCAN is typically 25 to 35% too narrow, by our tests."], "values": {"formation_energy_eV_per_atom": -2.414, "energy_above_hull_meV_per_atom": 34, "cohesive_energy_eV_per_atom": 3.51, "band_gap_eV": 3.29, "gap_is_direct": false, "least_direct_gap_eV": 3.32, "density_g_per_cm3": 5.39, "volume_Å3_per_atom": 13.92, "magnetic_order": "none", "formation_energy_with_spin_orbit_eV_per_atom": -2.399, "band_gap_with_spin_orbit_eV": 3.29, "least_direct_gap_with_spin_orbit_eV": 3.31, "dimensions_of_bonding": 3, "is_polar": false, "nearest_neighbours_Å": {"Zn–F": 2.03, "Tl–F": 2.18, "Na–F": 2.33}, "neighbours": {"Na": "6 F at 2.33 Å [NaF₆ octahedron, angles 86 to 94°]", "Tl": "6 F at 2.18 Å [TlF₆ octahedron, angles 77 to 97°]", "Zn": "6 F at 2.03 Å [ZnF₆ octahedron, angles 84 to 94°]", "F": "1 Zn at 2.03 Å, 1 Tl at 2.18 Å and 1 Na at 2.33 Å"}, "shortest_distances_of_other_pairs_Å": {"Tl–Zn": 3.21, "Na–Tl": 3.97, "Na–Zn": 3.97}, "lowest_mixture_of_other_formulas": [{"formula": "NaTlF4", "space_group": "P4/mmm", "share_of_atoms": 0.667, "formation_energy_eV_per_atom": -2.377, "structure_is_by_analogy": true}, {"formula": "ZnF2", "space_group": "P4_2/mnm", "share_of_atoms": 0.333, "formation_energy_eV_per_atom": -2.591, "structure_is_from": "the Materials Project"}], "energy_above_that_mixture_meV_per_atom": 34}, "structure": {"cell": {"a": 5.566, "c": 9.341}, "sites": [["Na", "2b", 0, 0, 0], ["Tl", "2c", "1/3", "2/3", 0.25], ["Zn", "2d", "2/3", "1/3", 0.25], ["F", "12i", 0.0198, 0.3624, 0.6337]], "relaxed_in": "r²SCAN", "before_relaxation": {"source": "a calculated one from the Alexandria database", "space_group": "P-31c", "cell": {"a": 5.663, "c": 9.631}, "sites": [["Na", "2b", 0, 0, 0], ["Tl", "2c", "1/3", "2/3", 0.25], ["Zn", "2d", "2/3", "1/3", 0.25], ["F", "12i", 0.0182, 0.3629, 0.635]]}}, "notes_on_the_results": {"notes": ["Through its 6 F, Na shares corners with 6 Tl and 6 Zn. Through its 6 F, Tl shares edges with 3 Zn, and corners with 6 Na. Through its 6 F, Zn shares edges with 3 Tl, and corners with 6 Na.", "No moments survive from a start with parallel spins.", "The band gap is indirect, from a point near k = (0.66, −0.33, 0.44) to Γ. The least direct gap lies at Γ. Here k is in the reciprocal axes of the conventional cell."]}, "run_times": {"relaxation_and_ground_state": ["The learned potential PET-MAD, first guess at the structure, which DFT may not use (18 atoms): 14 s on 4 vCPUs (Intel Xeon).", "Our DFT code, r²SCAN single point, 3 runs (18 atoms): from 10 s (24 k-points) to 20 s (48 k-points, spin-polarised) on 4 vCPUs (Intel Xeon), summing to 44 s.", "Our DFT code, r²SCAN relaxation (18 atoms, 48 k-points, 5 steps): 21 s on 4 vCPUs (Intel Xeon).", "Our DFT code, r²SCAN single point with band energies (18 atoms, 48 k-points, bands at 52 k-points): 7 s on 16 vCPUs (Intel Xeon).", "Our DFT code, r²SCAN single point with band energies (18 atoms, 48 k-points, bands at 15 k-points): 15 s on 4 vCPUs (Intel Xeon).", "Our DFT code, r²SCAN+SOC single point with band energies (18 atoms, 24 k-points, bands at 11 k-points): 14 s on 16 vCPUs (Intel Xeon).", "Together these used 12 vCPU-minutes."]}}